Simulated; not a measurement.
{"formula": "CdSiAsP", "space_group": "I2_12_12_1", "property": "point defect", "of": {"defect": "As on P's site"}, "method": {"name": "HSE06 supercell at one k-point, with the atoms held where r²SCAN left them after a search in PBEsol, and corrected for its size", "program": "VASP 6.6.1, with our DFT code for the band gap and the permittivities, and pydefect 0.10.1 for the correction", "known_error": "This sort of defect wasn't checked systematically, but donors' levels deeper than 0.1 eV were 0.3 eV from measured ones on average, and anion vacancies' 0.5 eV."}, "notes": ["Charges from +2 to −2 were calculated, in a supercell of 48 atoms whose images lie 10.7 Å apart. There, at one mean-value k-point, away from Γ, VASP relaxed 14 defect structures with PBEsol, and then, with r²SCAN, the best at each charge that the defect held. A relaxation stops, often at its first step in the second functional, once it is predicted to gain under 4 meV more in the first or 8 meV in the second, and that gain is counted. One that runs out of steps may have up to 50 meV left. The size correction (after Kumagai and Oba) uses a static permittivity of 12.6 to 13.2 by axis.", "VASP then ran HSE06 on one of the defect's structures and on the perfect cell, with the atoms held. Those are the states that were stable in r²SCAN or might become so, and the hybrid hasn't tested any other charge. The valence-band top is the perfect cell's highest level, moved by r²SCAN's step from its k-point to the true top, and the gap of 1.8 eV is HSE06's by our DFT code.", "An electron that might trap itself beside it wasn't sought. Only the nearest neighbours are listed, so longer bonds may be left out.", "The remaining notes are on the crystal's structure and ground state.", "The gap in r²SCAN is typically 20 to 30% too narrow, by our tests."], "structure": {"cell": {"a": 5.766, "b": 5.846, "c": 10.705}, "sites": [["Cd", "4c", 0, 0.25, 0.1173], ["Si", "4c", 0, 0.25, 0.6208], ["As", "4a", 0.2884, 0, 0.25], ["P", "4b", 0.25, 0.5485, 0]], "relaxed_in": "r²SCAN", "starting_structure": "a calculated one, made by putting other elements into a structure from the Materials Project or the Crystallography Open Database and relaxing it with the learned potential PET-OMat"}, "values": {"host_band_gap_eV": 1.85, "stable_charges": [0], "transition_levels": []}, "ground_state": {"method": "r²SCAN", "program": "our DFT code", "energy_above_hull_meV_per_atom": 6, "magnetic_order": "none"}, "notes_on_the_results": {"notes": ["The defect is neutral at every Fermi level, with no level found in the gap. No positive state was found to be stable in the gap. No negative state was found to be stable in the gap.", "Counting from the valence-band top, the study from r²SCAN's energies, in the same gap, has no level in the gap.", "At a charge of 0, it has 2 Si at 2.35 Å and 2 Cd at 2.66 Å, where P had 2 Si at 2.27 Å and 2 Cd at 2.59 Å."]}, "run_times": {"this_property": ["Our DFT code, r²SCAN single point (8 atoms, 72 k-points): 8 s on 4 vCPUs (AMD EPYC).", "Our DFT code, HSE06 single point with band energies (8 atoms, 75 k-points, bands at 5 k-points): 75 s on 16 vCPUs (AMD EPYC).", "Our DFT code, r²SCAN single point with band energies (8 atoms, 5×5×5 k-mesh, bands at 4 k-points): 13 s on 4 vCPUs (AMD EPYC).", "Our DFT code, r²SCAN DFPT Γ-point phonons, permittivity and Born charges with their ground state (8 atoms, 128 k-points, further k-points of its own for the field's response): 43 s on 16 vCPUs (AMD EPYC).", "pydefect, finite-size charge corrections, 14 runs: 1 to 3 s each on 4 vCPUs, summing to 28 s.", "Its runs, timed or not, include those on the perfect crystal, and the semilocal search for the defect's structures."]}}